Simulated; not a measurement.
{"formula": "Ti4V3Mn5", "space_group": "Amm2", "property": "electric field gradients and quadrupole couplings", "method": {"name": "r²SCAN", "program": "dft", "known_error": "In our tests on 74 crystals, none a known magnet or with a U, 83 quadrupole couplings lay typically 10% from the measured ones, but small ones can be far off, and in four salts with nearly degenerate d orbitals Fe's Mössbauer splittings were mostly 1.6 to 3 times too large."}, "notes": ["The gradients are for atoms at rest. Vzz is the tensor's principal value of largest size. A coupling is the size of eQVzz/h, for the isotope's tabulated quadrupole moment Q (Stone, IAEA, INDC(NDS)-0833, 2021). A site's number counts its element's sites in the structure's order.", "The gradients are those of the magnetic state, whose order, uneven filling of the orbitals or slight distortion can give a site a gradient or an asymmetry that the structure's symmetry forbids. Where it makes a site's atoms differ, the largest is given. An NQR line leaves out the hyperfine field of that order, which would split it.", "The remaining notes are on the crystal's structure and ground state.", "r²SCAN can give a metal moments that are too large, or that the real one lacks, and can choose the wrong order."], "caution": "Some of these results are doubtful; see the notes after them.", "values": {"sites": {"Ti1": {"Vzz_1e21_V_per_m2": -0.74, "asymmetry": 0.57, "isotope": "49Ti", "quadrupole_coupling_size_MHz": 4.45, "highest_NQR_line_MHz": 0.92}, "Ti2": {"Vzz_1e21_V_per_m2": -0.33, "asymmetry": 0.92, "isotope": "49Ti", "quadrupole_coupling_size_MHz": 1.95, "highest_NQR_line_MHz": 0.379}, "V1": {"Vzz_1e21_V_per_m2": 3.47, "asymmetry": 0.01, "Vzz_axis": "along a", "isotope": "51V", "quadrupole_coupling_size_MHz": 4.36, "highest_NQR_line_MHz": 0.934}, "V2": {"Vzz_1e21_V_per_m2": 2.41, "asymmetry": 0.43, "Vzz_axis": "along its bonds to Mn and V", "isotope": "51V", "quadrupole_coupling_size_MHz": 3.03, "highest_NQR_line_MHz": 0.637}, "Mn1": {"Vzz_1e21_V_per_m2": 5.88, "asymmetry": 0.36, "isotope": "55Mn", "quadrupole_coupling_size_MHz": 46.9, "highest_NQR_line_MHz": 13.7}, "Mn2": {"Vzz_1e21_V_per_m2": -2.15, "asymmetry": 0.57, "isotope": "55Mn", "quadrupole_coupling_size_MHz": 17.1, "highest_NQR_line_MHz": 4.87}, "Mn3": {"Vzz_1e21_V_per_m2": 4.31, "asymmetry": 0.61, "isotope": "55Mn", "quadrupole_coupling_size_MHz": 34.4, "highest_NQR_line_MHz": 9.7}}}, "structure": {"cell": {"a": 7.693, "b": 5.115, "c": 8.643}, "sites": [["Ti", "4c", 0.1922, 0, 0], ["Ti", "4c", 0.3173, 0, 0.3319], ["V", "2a", 0, 0, 0.494], ["V", "4c", 0.257, 0, 0.6683], ["Mn", "2b", 0.5, 0, 0.8374], ["Mn", "4d", 0, 0.2454, 0.2512], ["Mn", "4e", 0.5, 0.2425, 0.0796]], "relaxed_in": "r²SCAN", "starting_structure": "a calculated one from the Materials Project"}, "ground_state": {"method": "r²SCAN", "program": "dft", "energy_above_hull_meV_per_atom": 24, "magnetic_order": "ferrimagnetic"}, "notes_on_the_results": {"notes": ["By Löwdin's projections, V1's d orbitals hold 4.06 electrons, and dxy + dx²−y² − (dxz + dyz)/2 − dz² is −0.01, with z along the axis of Vzz; V2's d orbitals hold 4.07 electrons, and dxy + dx²−y² − (dxz + dyz)/2 − dz² is −0.07, with z along the axis of Vzz. These counts move charge from anions to cations, so they compare only between sites with like neighbours, and to about 0.03 electron. A positive imbalance makes Vzz more positive, but uneven p orbitals, which aren't counted, often outweigh it.", "At Ti1, Ti2, Mn1, Mn2 and Mn3, a coarser mesh of k-points may change the gradient by up to a quarter, or by 0.04 × 10²¹ V/m² where it is small.", "Where the asymmetry is near 1, Vzz's sign and axis say little."]}, "run_times": {"this_property": ["r²SCAN single point with electric field gradients, 2 runs (12 atoms, spin-polarised): 70 s (600 k-points) and 2.3 min (1,200 k-points) on 16 vCPUs (AMD EPYC).", "r²SCAN single point (12 atoms, 600 k-points, spin-polarised): 97 s on 16 vCPUs (AMD EPYC).", "Together these used 82 vCPU-minutes."]}}